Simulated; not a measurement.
{"formula": "ZnCr2Se4", "space_group": "Fd-3m", "property": "lattice thermal conductivity", "of": {"temperature_K": 600}, "method": {"name": "the phonons' Boltzmann equation with three-phonon, four-phonon and isotope scattering but none by spins, and wave-like tunnelling between branches, on forces from r²SCAN", "program": "The DFT code, phono3py 4.13 and FourPhonon 1.3, with our own scripts for the force constants", "known_error": "In our test of r²SCAN near 300 K on 44 crystals that are bonded in three dimensions, it lay typically 13% above single crystals' measured values and 50% above polycrystals', and one in ten was off by a factor of 2. None of those was a metal or a magnet, or held hydrogen."}, "notes": ["The crystal is taken as perfectly ordered, and any mixing of its elements on one kind of site, as in a solid solution, would usually lower the conductivity, and greatly if their masses differ widely.", "The conductivity is a mean over directions, for the perfect lattice as it is at 0 K, whether or not that survives to this temperature.", "The force constants were fitted to the forces in 44 randomly displaced supercells, with Born charges found by perturbation theory with PBEsol+U, on the crystal as relaxed in that, with a U of 2.8 eV on Cr.", "The forces are those of the ferromagnetic state that was calculated, at 0 K. Heat that the spins carry is left out, and so is their scattering of phonons. That scattering would lower the lattice's part, above all where the spins are disordered. In our test at 300 K, MnF₂, MnO and MnTe, and NiO and Fe₂O₃ with a U, came out at 0.7 to 1.4 times their measured conductivities, but Cr₂O₃ at 3.4 times.", "The strongest bonds set the cubic forces' share, which says little of a loosely held atom.", "The carriers' medians are weighted by the heat that each mode carries, and that of the free path needn't be the product of the other two. These medians follow whichever modes still carry the heat, so more scattering can raise them.", "Branches are counted from the lowest at each wavevector.", "The phonons' mesh has 729 wavevectors, and a listed mode's share of the heat is that of all its equivalent wavevectors together. The modes nearest Γ also stand for the longer waves that the mesh misses, so their shares, and those of the lowest frequencies, depend on the mesh.", "Tunnelling between branches is in the conductivity, and is left out of the shares of the heat and of the medians.", "The grains' walls are taken to scatter every phonon.", "The heat capacity and the diffusivity too are the vibrations' alone.", "Wavevectors q are in the reciprocal axes of the conventional cell.", "The remaining notes are on the crystal's structure and ground state.", "r²SCAN can choose the wrong magnetic order, or give one to a crystal that really has none."], "caution": "The crystal's structure or ground state is in some doubt; see the notes after the results.", "values": {"conductivity_W_per_m_K": 6.1, "isotopically_pure_conductivity_W_per_m_K": 6.1, "conductivity_in_100_nm_grains_W_per_m_K": 3.6, "frequency_below_which_heat_is_carried_in_100_nm_grains_cm-1": {"50%": 61, "90%": 136}, "percent_of_heat_by_the_lowest_three_branches_in_100_nm_grains": 73, "lattice_thermal_diffusivity_mm2_per_s": 3.1, "isochoric_heat_capacity_MJ_per_m3_K": 1.95, "heat_carriers": {"median_free_path_nm": 56, "median_speed_km_per_s": 2.5, "median_lifetime_ps": 18, "percent_of_heat_capacity_that_carries_half_the_heat": 0.88}, "frequency_below_which_heat_is_carried_cm-1": {"50%": 48, "90%": 115}, "percent_of_heat_by_frequency_cm-1": {"0 to 20": 16, "20 to 40": 23, "40 to 60": 26, "60 to 80": 15, "80 to 100": 7, "100 to 120": 3, "120 to 140": 3, "140 to 160": 2, "over 160": 3}, "percent_of_heat_by_branch": {"1": 26, "2": 32, "3": 25, "4": 2, "5": 2, "6": 1, "7 to 42": 12}, "modes_that_carry_the_most_heat": [{"branch": 3, "at": "q = (1/9, 1/9, 1/9)", "equivalent_wavevectors": 8, "frequency_cm-1": 31, "speed_km_per_s": 5.0, "lifetime_ps": 58, "percent_of_heat": 7.0}, {"branch": 1, "at": "q = (1/9, 1/9, 1/9)", "equivalent_wavevectors": 8, "frequency_cm-1": 15, "speed_km_per_s": 2.4, "lifetime_ps": 140, "percent_of_heat": 4.2}, {"branch": 2, "at": "q = (1/9, 1/9, 1/9)", "equivalent_wavevectors": 8, "frequency_cm-1": 15, "speed_km_per_s": 2.4, "lifetime_ps": 140, "percent_of_heat": 4.2}, {"branch": 1, "at": "q = (2/9, 0, 0)", "equivalent_wavevectors": 6, "frequency_cm-1": 20, "speed_km_per_s": 2.8, "lifetime_ps": 140, "percent_of_heat": 3.8}, {"branch": 2, "at": "q = (2/9, 0, 0)", "equivalent_wavevectors": 6, "frequency_cm-1": 20, "speed_km_per_s": 2.8, "lifetime_ps": 140, "percent_of_heat": 3.8}, {"branch": 3, "at": "q = (1/3, 1/9, 1/9)", "equivalent_wavevectors": 24, "frequency_cm-1": 55, "speed_km_per_s": 4.5, "lifetime_ps": 18, "percent_of_heat": 3.7}, {"branch": 2, "at": "q = (1/3, 1/9, 1/9)", "equivalent_wavevectors": 24, "frequency_cm-1": 31, "speed_km_per_s": 2.5, "lifetime_ps": 45, "percent_of_heat": 3.0}, {"branch": 3, "at": "q = (2/9, 0, 0)", "equivalent_wavevectors": 6, "frequency_cm-1": 32, "speed_km_per_s": 4.5, "lifetime_ps": 39, "percent_of_heat": 2.7}], "heat_capacity_weighted_anharmonic_linewidth_percent_of_frequency": 1.6, "cubic_forces_at_classical_thermal_displacements_percent_of_harmonic": 24, "four_phonon_percent_of_heat_carrying_phonons_scattering": 10, "tunnelling_percent_of_conductivity": 4}, "structure": {"origin_choice": 2, "cell": {"a": 10.536}, "sites": [["Zn", "8a", 0.125, 0.125, 0.125], ["Cr", "16d", 0.5, 0.5, 0.5], ["Se", "32e", 0.2594, 0.2594, 0.2594]], "relaxed_in": "r²SCAN", "starting_structure": "a calculated one from the Materials Project"}, "measured": ["The measured thermal conductivity of the lattice is 3.1 W/(m K), over 90% dense, at room temperature, by the comparison method, on a polycrystal (Snyder et al., 2000).", "Defects scatter too, so a real sample's value tends to lie below a perfect crystal's."], "ground_state": {"method": "r²SCAN", "program": "dft", "energy_above_hull_meV_per_atom": 0, "magnetic_order": "ferromagnetic"}, "notes_on_the_results": {"notes": ["The conductivity would be 11% higher without four-phonon scattering, and 1% lower in the relaxation-time approximation.", "Our own correction for the longest sound waves, which phono3py's mesh samples poorly, gives 12% of the conductivity.", "Tunnelling isn't calculated again for the mean values without four-phonon scattering, with one isotope of each element and in grains, but is held at 0.27 W/(m K).", "By the fitted force constants, the lowest optical mode at Γ is 98 cm⁻¹, with 47% of its kinetic energy on Se, 39% on Zn and 14% on Cr; and the lowest mode of the waves that double the cell, at L, is 55 cm⁻¹, moving the atoms mostly across the wavevector, with 69% of its kinetic energy on Se and 23% on Cr.", "A separate calculation of its harmonic spectrum, by frozen waves, found no imaginary mode at its own wavevectors.", "The remaining notes are on the crystal's structure and ground state.", "The gap depends on the magnetic order: on the k-points of the final runs in r²SCAN, an order with opposed spins at +9.0 meV per Cr has a gap about 0.4 eV wider than the given order's.", "Without a U, the gap in r²SCAN of a compound with moments on an open d shell can be several times too narrow."]}, "run_times": {"this_property": ["Drawing of randomly displaced supercells: 1 s on 4 vCPUs (AMD EPYC).", "r²SCAN single point, 48 runs (spin-polarised): from 25 s (42 atoms, 9 k-points) to 89 s (70 atoms, 12 k-points) on 16 vCPUs (AMD EPYC), summing to 41 min.", "PBEsol+U single point, 14 runs (14 atoms, spin-polarised): from 5 s (16 k-points, light settings) to 18 s (3×3×3 k-mesh) on 4 vCPUs (AMD EPYC), summing to 2.3 min.", "PBEsol+U search for the lowest filling of the orbitals, 2 runs (14 atoms, 2×2×2 k-mesh, spin-polarised, light settings): 5 to 6 s each on 4 vCPUs (AMD EPYC).", "PBEsol+U relaxation (14 atoms, 4×4×4 k-mesh, spin-polarised, 5 steps): 16 s on 4 vCPUs (AMD EPYC).", "PBEsol+U single point with band energies, 3 runs (14 atoms, 5×5×5 k-mesh, spin-polarised): from 14 s (bands at 7 k-points) to 21 s (bands at 19 k-points) on 4 vCPUs (AMD EPYC), summing to 53 s.", "PBEsol+U DFPT permittivity and Born charges with their ground state (14 atoms, 5×5×5 k-mesh, 10×10×10 k-mesh for the field's response in a reduced basis, spin-polarised): 4.5 min on 32 vCPUs (AMD EPYC).", "phono3py and FourPhonon, phonon Boltzmann transport with three-phonon scattering and randomly sampled four-phonon processes, after a fit of force constants to given forces (14 atoms, 729 three-phonon q-points): 87 s on 16 vCPUs (AMD EPYC).", "Together these used 14 vCPU-hours."]}}